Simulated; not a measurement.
{"formula": "Ca2Au15Bi2", "space_group": "R-3m", "property": "electric field gradients and quadrupole couplings", "method": {"name": "r²SCAN", "program": "dft", "known_error": "These runs use's own PAW data, which differ from the ground state's."}, "notes": ["Spin–orbit coupling is left out, which can move the gradients at and beside Au and Bi. In our tests it moved some heavy elements' by next to nothing, and Bi's in Bi₂Se₃ by over half."], "values": {"sites": {"Ca": {"Vzz_1e21_V_per_m2": 2.03, "asymmetry": 0.0, "isotope": "43Ca", "quadrupole_coupling_size_MHz": 2.0, "highest_NQR_line_MHz": 0.428}, "Au1": {"Vzz_1e21_V_per_m2": -14.0, "asymmetry": 0.42, "isotope": "197Au", "quadrupole_coupling_size_MHz": 185, "highest_NQR_line_MHz": 95.3}, "Au2": {"Vzz_1e21_V_per_m2": -21.7, "asymmetry": 0.45, "isotope": "197Au", "quadrupole_coupling_size_MHz": 287, "highest_NQR_line_MHz": 148}, "Au3": {"Vzz_1e21_V_per_m2": -17.9, "asymmetry": 0.75, "isotope": "197Au", "quadrupole_coupling_size_MHz": 237, "highest_NQR_line_MHz": 129}, "Bi": {"Vzz_1e21_V_per_m2": -13.9, "asymmetry": 0.0, "Vzz_axis": "along c (towards a neighbouring Bi)", "isotope": "209Bi", "quadrupole_coupling_size_MHz": 141, "highest_NQR_line_MHz": 23.6}}}, "structure": {"cell": {"a": 9.915, "c": 13.861}, "sites": [["Ca", "6c", 0, 0, 0.3616], ["Au", "9d", 0.5, 0, 0.5], ["Au", "18f", 0.3444, 0, 0], ["Au", "18h", 0.1597, 0.8403, 0.5045], ["Bi", "6c", 0, 0, 0.1091]], "relaxed_in": "r²SCAN", "starting_structure": "a calculated one from the Alexandria database"}, "ground_state": {"method": "r²SCAN", "program": "dft", "energy_above_hull_meV_per_atom": 38, "magnetic_order": "none"}, "notes_on_the_results": {"notes": ["The gradients are for atoms at rest. Vzz is the tensor's principal value of largest size. A coupling is the size of eQVzz/h, for the isotope's tabulated quadrupole moment Q (Stone, IAEA, INDC(NDS)-0833, 2021, and for Bi arXiv:2503.19488). A site's number counts its element's sites in the structure's order.", "By Löwdin's projections in the DFT code, Bi's p orbital along the axis of Vzz holds 1.08 electrons, and the two across it 1.16 each on average. These counts move charge from anions to cations, so they compare only between sites with like neighbours, and to about 0.03 electron. In our tests an imbalance of under 0.2 electron followed the gradient poorly.", "The gradient at Au1, Au2 and Au3 is less sure than the known error says. Those of linear gold(I) were 11 to 38% too small, and those of square-planar gold(III) up to 1.9 mm/s off, most of all where the measured one is near zero.", "At Ca, Au1, Au2 and Au3, a coarser mesh of k-points may change the gradient by up to a quarter, or by 0.04 × 10²¹ V/m² where it is small."]}, "run_times": {"this_property": ["r²SCAN single point with electric field gradients (19 atoms, 9×9×9 k-mesh): 47 s on 16 vCPUs (Intel Xeon).", "r²SCAN single point with electric field gradients on a coarser k-mesh as a check (19 atoms, 256 k-points): 1.7 min on 4 vCPUs (Intel Xeon).", "r²SCAN single point (19 atoms, 256 k-points): 41 s on 16 vCPUs (Intel Xeon).", "Together these used 30 vCPU-minutes."]}}